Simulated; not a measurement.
{"material": "amorphous SiO₂/largely crystalline HfO₂ with an oxide layer of 50% Ge and 50% Ra", "family": "dipole layers between amorphous silica and largely crystalline hafnia", "design": {"dopant": "Ra", "codopant": "Ge", "share": 50}, "added_cations_1e14_per_cm2": {"Ge": 3.63, "Ra": 3.63}, "method": "Learned potentials made this structure. NEP89 quenched the two films, and PET-MAD relaxed them, and then, with every mass set to 25 u, melted the middle of the stack at 5000 K, held it at 3200 K for 4.5 ps, cooled it to 1400 K in 9 ps and then to 100 K, and relaxed it. r²SCAN at 500 eV (PAW, Γ point, dipole correction) then relaxed it for up to 12 steps, towards 0.12 eV/Å. Atoms tagged 0 stayed where the potentials put them, and those tagged 2 moved as one body. The undoped stacks' and crystalline oxides' values were calculated beforehand in the DFT code, with the same PAW files. A threshold shift is the vacuum step of a blank, which is the same stack with a layer of HfO₂, less this stack's.", "check_against_measurements": "This method missed its check: for six elements, differences between mean shifts were 0.32 V off, where 0.25 was allowed and predicting no change gives 0.44. That supports a large change's direction, and not its size. The other quantities are unchecked. No measured shift was compared for Ge. No measured shift was compared for Ra.", "limits": "There is no silicon channel, gate metal or fixed charge, and the layer was put at the interface by hand. The potentials have no explicit long-range electrostatics. PET-MAD's energies favour large dipoles more than r²SCAN's do, so it probably exaggerates differences between layers. The slab's free faces can set its gap. The melt's height is fixed by an assumed volume for each oxide, which the added thickness mostly repeats.", "note": "This is one small glass. Its step scatters from glass to glass by 0.6 to 1.2 V, depending on the layer, so only the mean of many is a prediction. A state's shares are as the DFT code divides it among the atoms, and another division would give other shares.", "zero_of_the_shifts": "The blank only adds HfO₂ to HfO₂, which should shift nothing, yet its vacuum step lies 0.26 ± 0.05 V from that of the stack with no layer, for an unknown cause. So the zero of these shifts is unsure by about that much, and those from the blank were mostly more negative than the measured ones.", "threshold_shift_of_all_cells_V": {"mean": -0.895, "standard_error": 0.082, "cells": 118, "mean_from_the_stack_with_no_layer": -0.644}, "r2SCAN": {"vacuum_step_hafnia_less_silica_eV": -1.382, "slab_gap_eV": 2.556, "highest_filled_state_shares": {"O": 0.92, "Si": 0.0, "Hf": 0.04, "Ra": 0.03, "Ge": 0.0}, "lowest_empty_state_shares": {"O": 0.87, "Si": 0.1, "Hf": 0.0, "Ra": 0.02, "Ge": 0.01}, "threshold_shift_V": -0.293, "largest_force_left_eV_per_angstrom": 1.214, "dopants": {"Ge": {"effective_coordination_number": 3.47, "oxygen_bond_angstrom": 1.762, "share_of_its_oxygens_on_Si": 0.5, "share_of_its_oxygens_on_Hf": 0.5}, "Ra": {"effective_coordination_number": 7.01, "oxygen_bond_angstrom": 2.883, "share_of_its_oxygens_on_Si": 0.35, "share_of_its_oxygens_on_Hf": 0.65}}, "Si_O_Si_bridges": 42, "oxygens_on_one_Si": 12, "O_O_bonds": 1}, "structure_from_the_learned_potentials": {"cell_angstrom": [10.5, 10.5, 30.0], "elements": "O O O Si O O O Si Si Si O O O O Si O O O O O O O O O O Si Si O O O Si Si O Si O O Si O O O Si Si Si O Si O O Si O O O O O O O O Si O Si O O Si Si O Si O Si Si O Si O O O Hf O O Hf O O Hf O O O Hf O O Hf Hf Hf O O Hf Hf O O O Hf Hf O O O O O O O Hf O Hf Hf Hf O O O O O O O Hf O O Hf O O Hf O Hf O O O Hf Hf O Hf O O O O O O O O Hf Hf O Ra O O O Ge Ra O O Ra Ge O O Ge Ge Ra O O O O O", "tags": "10011101101011011000001010011010111000100000101001110010001011000011011122122111111212222111221121222212211112121222111122112111111121211222212111111111111111111111", "positions_angstrom": [[3.834, 2.465, 16.58], [8.244, 7.063, 5.322], [1.873, 1.411, 7.141], [2.731, 2.576, 11.994], [3.067, 8.799, 11.837], [2.912, 3.544, 10.628], [1.326, 9.439, 7.41], [6.613, 6.574, 10.573], [10.222, 1.644, 9.9], [7.905, 9.722, 8.617], [4.007, 6.596, 12.75], [9.821, 8.393, 6.6], [5.097, 7.188, 10.531], [1.798, 3.081, 13.181], [4.308, 3.884, 6.53], [0.7, 0.442, 10.216], [6.183, 1.212, 11.48], [9.495, 9.501, 8.947], [7.973, 9.884, 5.406], [5.726, 4.216, 5.807], [7.394, 2.097, 5.674], [3.8, 10.243, 7.635], [2.558, 0.931, 11.87], [7.485, 3.846, 7.723], [6.819, 5.547, 11.808], [7.238, 3.66, 6.111], [0.405, 1.994, 6.89], [0.343, 2.827, 10.837], [8.431, 4.974, 14.02], [1.698, 5.361, 7.877], [5.133, 6.876, 13.875], [2.68, 9.256, 8.258], [5.482, 3.476, 10.43], [1.87, 10.077, 11.177], [8.692, 1.384, 10.446], [7.784, 0.582, 7.736], [1.443, 4.853, 6.346], [3.001, 4.612, 5.836], [5.783, 0.388, 16.488], [8.394, 4.509, 5.332], [8.338, 4.94, 8.581], [3.43, 1.327, 7.531], [1.965, 6.646, 8.816], [0.536, 7.417, 8.873], [5.676, 2.676, 11.853], [4.382, 4.26, 8.134], [9.221, 4.401, 9.761], [0.031, 8.687, 8.003], [7.431, 8.528, 7.579], [2.566, 9.635, 9.766], [7.011, 9.945, 9.902], [5.879, 5.435, 14.192], [0.649, 3.451, 6.254], [0.347, 5.81, 5.543], [6.786, 3.26, 12.864], [4.195, 2.248, 6.443], [9.213, 5.822, 5.858], [9.158, 5.789, 7.485], [7.077, 4.806, 13.219], [9.852, 1.128, 6.01], [7.146, 5.897, 9.21], [0.287, 8.476, 13.407], [8.248, 0.815, 6.183], [3.086, 7.684, 8.197], [8.273, 8.459, 6.163], [10.147, 2.132, 8.286], [3.627, 7.366, 11.332], [4.135, 3.384, 9.527], [3.798, 1.894, 9.003], [7.525, 0.457, 11.07], [0.681, 9.474, 12.194], [7.708, 7.722, 10.952], [9.294, 1.116, 22.402], [5.37, 9.953, 23.103], [9.566, 5.992, 19.962], [4.096, 2.81, 24.301], [5.569, 6.274, 22.79], [2.914, 9.779, 20.327], [10.242, 9.841, 20.388], [2.275, 4.46, 20.7], [7.89, 2.834, 20.278], [5.164, 8.281, 18.171], [10.474, 10.071, 17.362], [2.989, 7.836, 24.047], [1.236, 4.462, 18.934], [1.202, 4.486, 22.608], [5.463, 2.74, 22.76], [7.923, 1.074, 23.939], [0.532, 6.483, 22.59], [7.044, 5.228, 19.023], [4.795, 0.835, 18.979], [6.597, 1.3, 20.145], [2.749, 4.489, 23.91], [3.55, 9.791, 24.496], [9.223, 4.066, 22.174], [7.437, 6.727, 21.72], [0.131, 2.685, 22.867], [3.146, 1.309, 20.197], [6.169, 8.222, 23.592], [7.018, 6.061, 24.288], [3.956, 4.394, 22.265], [6.484, 4.459, 22.383], [9.478, 4.73, 17.271], [8.883, 9.595, 23.901], [1.295, 8.431, 23.138], [0.234, 6.005, 17.967], [7.813, 8.053, 18.642], [3.554, 7.349, 17.054], [8.056, 4.891, 20.644], [8.144, 7.695, 23.462], [3.42, 3.403, 19.272], [9.292, 2.744, 24.42], [5.21, 2.684, 20.74], [1.618, 2.819, 24.473], [1.72, 6.245, 24.351], [1.273, 0.828, 22.932], [1.882, 1.004, 18.728], [9.211, 8.063, 19.931], [9.6, 7.969, 22.0], [4.874, 6.163, 20.529], [10.381, 9.924, 22.339], [4.023, 7.864, 22.389], [5.696, 9.627, 20.984], [6.78, 9.468, 17.58], [6.307, 0.131, 24.678], [5.237, 4.507, 19.211], [7.61, 0.326, 18.757], [4.364, 5.319, 17.647], [8.052, 9.12, 16.102], [4.364, 8.199, 20.174], [2.598, 3.928, 17.377], [1.979, 5.864, 16.798], [8.056, 4.387, 23.786], [2.833, 7.644, 18.963], [6.586, 1.012, 22.374], [1.722, 6.325, 21.039], [0.113, 9.541, 14.711], [6.817, 2.826, 24.269], [9.448, 6.12, 23.798], [3.973, 1.014, 22.425], [4.174, 6.102, 24.309], [1.629, 9.433, 18.603], [2.849, 1.21, 24.071], [1.647, 2.558, 21.106], [0.514, 4.987, 14.379], [9.241, 7.84, 13.317], [9.998, 7.221, 16.387], [1.237, 3.011, 16.357], [0.01, 4.539, 10.975], [7.48, 6.024, 16.414], [1.241, 7.283, 13.747], [6.333, 7.939, 13.469], [9.859, 2.136, 18.178], [7.78, 8.394, 12.558], [4.563, 7.346, 15.316], [4.267, 2.619, 12.622], [9.812, 8.955, 16.178], [5.134, 1.684, 17.404], [2.313, 0.812, 14.9], [2.544, 9.078, 16.856], [0.282, 7.879, 18.801], [6.169, 2.883, 18.148], [2.547, 6.49, 10.357], [7.996, 10.111, 12.371]]}, "structure_after_r2SCAN": {"cell_angstrom": [10.5, 10.5, 30.0], "elements": "O O O Si O O O Si Si Si O O O O Si O O O O O O O O O O Si Si O O O Si Si O Si O O Si O O O Si Si Si O Si O O Si O O O O O O O O Si O Si O O Si Si O Si O Si Si O Si O O O Hf O O Hf O O Hf O O O Hf O O Hf Hf Hf O O Hf Hf O O O Hf Hf O O O O O O O Hf O Hf Hf Hf O O O O O O O Hf O O Hf O O Hf O Hf O O O Hf Hf O Hf O O O O O O O O Hf Hf O Ra O O O Ge Ra O O Ra Ge O O Ge Ge Ra O O O O O", "tags": "10011101101011011000001010011010111000100000101001110010001011000011011122122111111212222111221121222212211112121222111122112111111121211222212111111111111111111111", "positions_angstrom": [[4.5, 2.852, 16.516], [8.244, 7.063, 5.322], [1.873, 1.411, 7.141], [2.885, 2.698, 11.993], [2.924, 8.263, 12.081], [3.076, 3.64, 10.636], [1.326, 9.439, 7.41], [6.718, 6.548, 10.546], [10.158, 1.79, 9.861], [7.905, 9.722, 8.617], [4.329, 6.29, 12.706], [9.821, 8.393, 6.6], [5.189, 7.199, 10.525], [1.94, 3.226, 13.126], [4.308, 3.884, 6.53], [0.775, 0.65, 9.856], [6.263, 1.091, 11.607], [9.495, 9.501, 8.947], [7.973, 9.884, 5.406], [5.726, 4.216, 5.807], [7.394, 2.097, 5.674], [3.8, 10.243, 7.635], [2.634, 1.078, 11.691], [7.485, 3.846, 7.723], [6.858, 5.482, 11.741], [7.238, 3.66, 6.111], [0.405, 1.994, 6.89], [0.294, 2.861, 10.891], [8.772, 5.003, 13.698], [1.698, 5.361, 7.877], [5.462, 6.742, 13.826], [2.68, 9.256, 8.258], [5.612, 3.321, 10.382], [1.774, 10.481, 10.868], [8.71, 1.353, 10.466], [7.784, 0.582, 7.736], [1.443, 4.853, 6.346], [3.001, 4.612, 5.836], [6.408, 0.737, 16.392], [8.394, 4.509, 5.332], [8.338, 4.94, 8.581], [3.43, 1.327, 7.531], [1.965, 6.646, 8.816], [0.536, 7.417, 8.873], [5.812, 2.606, 11.852], [4.382, 4.26, 8.134], [9.202, 4.412, 9.789], [0.031, 8.687, 8.003], [7.431, 8.528, 7.579], [2.683, 9.608, 9.864], [7.043, 9.888, 9.938], [6.219, 5.343, 14.226], [0.649, 3.451, 6.254], [0.347, 5.81, 5.543], [6.976, 3.208, 12.786], [4.195, 2.248, 6.443], [9.213, 5.822, 5.858], [9.158, 5.789, 7.485], [7.322, 4.75, 13.128], [9.852, 1.128, 6.01], [7.126, 5.899, 9.148], [0.604, 8.734, 13.122], [8.248, 0.815, 6.183], [3.086, 7.684, 8.197], [8.273, 8.459, 6.163], [10.147, 2.132, 8.286], [3.758, 6.983, 11.33], [4.237, 3.361, 9.51], [3.798, 1.894, 9.003], [7.593, 0.374, 11.109], [0.739, 9.734, 11.876], [7.913, 7.614, 10.888], [10.042, 1.508, 22.304], [6.119, 10.345, 23.005], [10.252, 6.34, 19.838], [4.845, 3.202, 24.202], [6.318, 6.665, 22.692], [3.576, 10.145, 20.245], [11.001, 10.178, 20.258], [2.939, 4.818, 20.598], [8.673, 3.18, 20.157], [5.827, 8.626, 18.021], [11.158, 10.397, 17.098], [3.738, 8.228, 23.948], [1.88, 4.787, 18.85], [1.95, 4.878, 22.509], [6.212, 3.132, 22.662], [8.672, 1.465, 23.84], [1.281, 6.874, 22.492], [7.717, 5.601, 18.964], [5.452, 1.262, 18.905], [7.296, 1.691, 20.029], [3.498, 4.881, 23.811], [4.299, 10.183, 24.397], [9.977, 4.468, 22.077], [8.195, 7.127, 21.62], [0.88, 3.076, 22.769], [3.755, 1.645, 20.064], [6.918, 8.614, 23.494], [7.767, 6.453, 24.189], [4.704, 4.785, 22.166], [7.233, 4.851, 22.285], [10.078, 5.038, 17.145], [9.632, 9.986, 23.802], [2.044, 8.823, 23.039], [0.822, 6.287, 17.88], [8.477, 8.473, 18.604], [4.175, 7.667, 17.028], [8.765, 5.208, 20.539], [8.893, 8.087, 23.363], [4.102, 3.758, 19.213], [10.041, 3.135, 24.322], [6.033, 3.164, 20.634], [2.367, 3.211, 24.374], [2.469, 6.636, 24.253], [2.022, 1.219, 22.834], [2.547, 1.322, 18.575], [9.897, 8.397, 19.856], [10.354, 8.366, 21.908], [5.589, 6.573, 20.438], [11.13, 10.315, 22.24], [4.772, 8.255, 22.29], [6.404, 10.016, 20.864], [7.439, 9.828, 17.484], [7.056, 0.522, 24.58], [5.923, 4.877, 19.171], [8.26, 0.738, 18.606], [5.032, 5.691, 17.598], [8.647, 9.365, 15.97], [5.062, 8.586, 20.093], [3.26, 4.311, 17.31], [2.594, 6.214, 16.741], [8.804, 4.779, 23.687], [3.491, 8.015, 18.929], [7.335, 1.404, 22.275], [2.387, 6.692, 20.894], [0.658, 9.592, 14.492], [7.566, 3.218, 24.17], [10.197, 6.511, 23.699], [4.722, 1.406, 22.326], [4.923, 6.493, 24.211], [2.254, 9.746, 18.542], [3.598, 1.601, 23.973], [2.294, 2.924, 20.995], [0.907, 5.243, 14.396], [9.722, 7.844, 13.1], [10.6, 7.459, 16.205], [1.904, 3.431, 16.273], [-0.093, 4.574, 11.108], [7.957, 6.285, 16.329], [1.866, 7.633, 12.984], [6.694, 7.782, 13.391], [10.493, 2.451, 18.106], [8.115, 8.271, 12.485], [4.861, 7.406, 15.138], [4.412, 2.607, 12.642], [10.412, 9.189, 16.088], [5.821, 2.071, 17.308], [2.816, 1.155, 15.092], [3.177, 9.382, 16.785], [0.877, 8.224, 18.593], [6.857, 3.275, 18.035], [2.626, 6.341, 10.318], [8.192, 10.0, 12.337]]}, "run_times": ["melt and quench of 2 cells with the learned potential PET-MAD, 64 runs (164 atoms): 2,034 to 4,594 s each on 4 vCPUs (AMD EPYC, Intel Xeon).", "r²SCAN relaxation, 128 runs (164 atoms): 271 to 3,019 s each on 16 vCPUs (AMD EPYC, Intel Xeon).", "HSE06 single point, 4 runs (164 atoms): 438 to 837 s each on 16 vCPUs (AMD EPYC, Intel Xeon)."]}